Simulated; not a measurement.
{"material": "amorphous SiO₂/largely crystalline HfO₂ with an oxide layer of 50% Ge and 50% Ti", "family": "dipole layers between amorphous silica and largely crystalline hafnia", "design": {"dopant": "Ge", "codopant": "Ti", "share": 50}, "added_cations_1e14_per_cm2": {"Ge": 3.63, "Ti": 3.63}, "method": "Learned potentials made this structure. NEP89 quenched the two films, and PET-MAD relaxed them, and then, with every mass set to 25 u, melted the middle of the stack at 5000 K, held it at 3200 K for 4.5 ps, cooled it to 1400 K in 9 ps and then to 100 K, and relaxed it. r²SCAN at 500 eV (PAW, Γ point, dipole correction) then relaxed it for up to 12 steps, towards 0.12 eV/Å. Atoms tagged 0 stayed where the potentials put them, and those tagged 2 moved as one body. The undoped stacks' and crystalline oxides' values were calculated beforehand in the DFT code, with the same PAW files. A threshold shift is the vacuum step of a blank, which is the same stack with a layer of HfO₂, less this stack's.", "check_against_measurements": "This method missed its check: for six elements, differences between mean shifts were 0.32 V off, where 0.25 was allowed and predicting no change gives 0.44. That supports a large change's direction, and not its size. The other quantities are unchecked. No measured shift was compared for Ge. Measured with Ti alone, in other stacks: about +0.25 V for 1 nm of its oxide (Maeng et al., Applied Physics Letters 96, 082905, 2010).", "limits": "There is no silicon channel, gate metal or fixed charge, and the layer was put at the interface by hand. The potentials have no explicit long-range electrostatics. PET-MAD's energies favour large dipoles more than r²SCAN's do, so it probably exaggerates differences between layers. The slab's free faces can set its gap. The melt's height is fixed by an assumed volume for each oxide, which the added thickness mostly repeats.", "note": "This is one small glass. Its step scatters from glass to glass by 0.6 to 1.2 V, depending on the layer, so only the mean of many is a prediction. A state's shares are as the DFT code divides it among the atoms, and another division would give other shares.", "zero_of_the_shifts": "The blank only adds HfO₂ to HfO₂, which should shift nothing, yet its vacuum step lies 0.26 ± 0.05 V from that of the stack with no layer, for an unknown cause. So the zero of these shifts is unsure by about that much, and those from the blank were mostly more negative than the measured ones. This layer's mean shift is negative from the blank and positive from the stack with no layer, so the calculation doesn't show which way it moves a threshold.", "threshold_shift_of_all_cells_V": {"mean": -0.12, "standard_error": 0.07, "cells": 124, "mean_from_the_stack_with_no_layer": 0.134}, "r2SCAN": {"vacuum_step_hafnia_less_silica_eV": -0.086, "slab_gap_eV": 2.387, "highest_filled_state_shares": {"O": 0.96, "Si": 0.0, "Hf": 0.04, "Ti": 0.0, "Ge": 0.0}, "lowest_empty_state_shares": {"O": 0.23, "Si": 0.01, "Hf": 0.02, "Ti": 0.73, "Ge": 0.02}, "threshold_shift_V": -1.541, "largest_force_left_eV_per_angstrom": 0.079, "dopants": {"Ge": {"effective_coordination_number": 3.93, "oxygen_bond_angstrom": 1.757, "share_of_its_oxygens_on_Si": 0.23, "share_of_its_oxygens_on_Hf": 0.38}, "Ti": {"effective_coordination_number": 4.15, "oxygen_bond_angstrom": 1.86, "share_of_its_oxygens_on_Si": 0.31, "share_of_its_oxygens_on_Hf": 0.38}}, "Si_O_Si_bridges": 43, "oxygens_on_one_Si": 10, "O_O_bonds": 0}, "structure_from_the_learned_potentials": {"cell_angstrom": [10.5, 10.5, 29.0], "elements": "O O O Si O Si Si Si O O O O O O Si O Si Si O O O O O O Si O Si O O Si Si Si O Si O O O Si Si O O O O O O O O Si O O O Si O Si O O O O O O Si O Si O Si O Si O Si O Si O O O O O O O Hf O O O O O O Hf Hf Hf O Hf O Hf O O Hf O O O O O O O O O O Hf O O Hf O O O O Hf O Hf Hf O O O O Hf O Hf O O Hf O O O Hf Hf O O Hf Hf Hf Hf O Hf Hf O O Hf O O Ti O O Ge O O O O Ge Ge O Ge O Ti Ti O O O O O O Ti", "tags": "101000111111111001111000110001010101111100111011101011100000001001110000112112112122122211111222121211211222112211112222212112211111212222212221111111111111111111111111", "positions_angstrom": [[5.116, 7.662, 11.47], [4.009, 0.845, 5.807], [8.599, 0.829, 10.824], [4.506, 9.771, 5.922], [3.148, 3.468, 6.274], [2.521, 4.906, 6.871], [3.437, 4.852, 9.841], [8.183, 1.925, 9.683], [0.027, 10.191, 15.086], [9.767, 5.654, 10.569], [1.588, 2.533, 12.368], [2.875, 2.46, 17.579], [2.536, 5.748, 10.879], [9.104, 7.235, 12.575], [3.869, 7.378, 14.545], [4.399, 2.02, 8.167], [7.486, 9.611, 6.114], [5.273, 1.304, 9.353], [6.978, 7.491, 17.765], [5.597, 10.191, 9.549], [5.646, 10.164, 12.257], [7.993, 0.663, 5.972], [10.472, 0.589, 6.357], [8.596, 8.468, 5.699], [5.452, 1.252, 12.253], [7.302, 6.473, 10.718], [9.773, 7.464, 6.255], [3.448, 8.718, 5.211], [9.188, 4.302, 8.385], [1.731, 9.754, 11.148], [3.411, 1.947, 6.87], [9.641, 4.187, 9.923], [0.634, 7.739, 5.366], [1.693, 2.425, 10.718], [2.069, 1.305, 7.528], [3.218, 9.471, 11.657], [3.317, 4.504, 13.126], [4.598, 8.951, 12.307], [2.342, 5.692, 12.502], [8.431, 3.314, 10.517], [2.666, 6.396, 6.163], [0.243, 10.16, 8.752], [9.218, 8.244, 10.146], [4.803, 1.713, 10.846], [2.952, 3.316, 10.167], [9.349, 5.873, 6.182], [6.682, 2.006, 9.171], [8.828, 6.917, 10.992], [1.313, 8.519, 10.136], [8.902, 1.745, 8.251], [0.736, 0.314, 17.833], [9.834, 4.478, 6.896], [4.977, 5.265, 10.227], [8.371, 0.994, 12.449], [1.768, 0.802, 10.53], [1.863, 9.152, 7.051], [10.144, 7.732, 7.832], [6.03, 9.548, 5.341], [9.42, 3.087, 6.091], [0.948, 4.583, 7.045], [9.185, 1.55, 6.65], [3.348, 5.159, 8.228], [5.748, 6.691, 10.339], [7.209, 9.273, 7.676], [2.166, 7.961, 5.937], [2.9, 6.96, 13.304], [10.471, 8.614, 9.177], [0.441, 3.223, 10.085], [1.078, 0.036, 7.412], [4.611, 9.432, 7.52], [5.838, 8.989, 8.474], [5.655, 7.423, 8.863], [4.674, 6.203, 18.39], [5.948, 4.356, 19.913], [1.644, 4.397, 23.737], [2.665, 10.33, 16.022], [5.731, 2.542, 17.951], [4.083, 0.888, 23.786], [1.459, 9.603, 19.522], [10.218, 2.582, 16.464], [1.679, 2.65, 21.78], [9.131, 8.925, 17.932], [1.643, 0.897, 23.733], [6.896, 7.891, 23.737], [0.542, 0.892, 20.154], [5.521, 4.391, 22.263], [0.272, 4.394, 22.261], [8.189, 6.14, 23.361], [6.769, 5.057, 17.166], [6.942, 2.424, 19.688], [10.136, 4.161, 14.565], [1.12, 4.365, 17.537], [7.785, 0.724, 17.059], [4.086, 4.39, 23.787], [5.52, 0.889, 22.264], [9.334, 0.893, 23.789], [5.722, 7.954, 20.179], [1.681, 9.642, 21.779], [7.395, 8.6, 15.555], [9.336, 4.392, 23.787], [0.684, 9.617, 12.403], [9.995, 5.436, 17.051], [9.652, 2.645, 21.971], [3.17, 8.492, 19.157], [5.082, 6.372, 14.891], [8.187, 9.64, 23.363], [9.657, 9.645, 21.973], [4.404, 2.64, 21.974], [9.96, 7.154, 18.488], [3.104, 0.444, 19.628], [6.931, 6.142, 21.778], [9.655, 6.142, 21.968], [5.622, 0.971, 20.181], [6.634, 6.305, 19.435], [8.399, 1.119, 19.816], [9.678, 1.576, 18.464], [8.186, 2.642, 23.364], [4.406, 9.639, 21.971], [6.932, 9.636, 21.78], [6.895, 4.394, 23.734], [1.645, 7.891, 23.731], [6.729, 6.715, 15.888], [1.682, 6.139, 21.775], [4.488, 4.212, 18.174], [10.443, 7.557, 14.694], [4.406, 6.14, 21.971], [0.27, 0.895, 22.264], [8.367, 3.183, 18.286], [3.243, 3.919, 19.626], [0.298, 8.074, 20.099], [4.852, 9.679, 19.536], [2.253, 2.227, 19.783], [9.337, 7.89, 23.784], [1.167, 8.37, 17.504], [0.272, 7.891, 22.259], [5.524, 7.889, 22.264], [2.936, 6.139, 23.359], [2.936, 2.641, 23.362], [4.085, 7.889, 23.788], [8.433, 4.148, 16.448], [2.937, 9.638, 23.361], [6.929, 2.64, 21.781], [6.892, 0.89, 23.734], [2.915, 7.004, 17.762], [4.357, 1.815, 13.311], [5.726, 9.786, 17.846], [9.857, 6.09, 13.925], [9.484, 1.83, 13.309], [8.211, 5.741, 14.964], [1.042, 9.773, 16.443], [4.912, 1.301, 15.765], [2.949, 4.979, 16.94], [6.941, 1.768, 12.608], [7.283, 2.837, 15.468], [2.992, 2.841, 13.364], [6.445, 1.745, 16.516], [2.207, 2.39, 14.916], [3.239, 1.447, 16.206], [1.321, 6.037, 18.623], [7.473, 9.271, 17.217], [0.051, 2.484, 14.617], [3.076, 7.643, 15.904], [0.792, 5.555, 12.868], [4.496, 8.724, 13.9], [8.595, 6.197, 19.456], [0.566, 3.122, 19.003], [8.483, 9.999, 13.09], [9.961, 9.097, 13.623]]}, "structure_after_r2SCAN": {"cell_angstrom": [10.5, 10.5, 29.0], "elements": "O O O Si O Si Si Si O O O O O O Si O Si Si O O O O O O Si O Si O O Si Si Si O Si O O O Si Si O O O O O O O O Si O O O Si O Si O O O O O O Si O Si O Si O Si O Si O Si O O O O O O O Hf O O O O O O Hf Hf Hf O Hf O Hf O O Hf O O O O O O O O O O Hf O O Hf O O O O Hf O Hf Hf O O O O Hf O Hf O O Hf O O O Hf Hf O O Hf Hf Hf Hf O Hf Hf O O Hf O O Ti O O Ge O O O O Ge Ge O Ge O Ti Ti O O O O O O Ti", "tags": "101000111111111001111000110001010101111100111011101011100000001001110000112112112122122211111222121211211222112211112222212112211111212222212221111111111111111111111111", "positions_angstrom": [[5.101, 7.682, 11.452], [4.009, 0.845, 5.807], [8.62, 0.795, 10.799], [4.506, 9.771, 5.922], [3.148, 3.468, 6.274], [2.521, 4.906, 6.871], [3.435, 4.847, 9.841], [8.191, 1.909, 9.689], [-0.043, 10.038, 15.032], [9.754, 5.659, 10.534], [1.632, 2.486, 12.321], [2.792, 2.339, 17.507], [2.514, 5.731, 10.861], [9.084, 7.204, 12.567], [3.856, 7.324, 14.447], [4.399, 2.02, 8.167], [7.486, 9.611, 6.114], [5.278, 1.309, 9.357], [6.646, 7.38, 17.612], [5.603, 10.194, 9.543], [5.631, 10.183, 12.264], [7.993, 0.663, 5.972], [10.472, 0.589, 6.357], [8.596, 8.468, 5.699], [5.477, 1.277, 12.256], [7.288, 6.474, 10.717], [9.773, 7.464, 6.255], [3.448, 8.718, 5.211], [9.188, 4.302, 8.385], [1.72, 9.749, 11.114], [3.411, 1.947, 6.87], [9.651, 4.178, 9.92], [0.634, 7.739, 5.366], [1.709, 2.41, 10.684], [2.069, 1.305, 7.528], [3.214, 9.499, 11.605], [3.239, 4.502, 13.141], [4.578, 8.976, 12.28], [2.27, 5.666, 12.481], [8.454, 3.296, 10.52], [2.666, 6.396, 6.163], [0.243, 10.16, 8.752], [9.215, 8.242, 10.144], [4.806, 1.716, 10.847], [2.966, 3.305, 10.13], [9.349, 5.873, 6.182], [6.689, 2.01, 9.178], [8.816, 6.909, 10.984], [1.327, 8.503, 10.095], [8.902, 1.745, 8.251], [0.515, 0.016, 17.857], [9.834, 4.478, 6.896], [4.968, 5.269, 10.23], [8.394, 0.941, 12.431], [1.758, 0.79, 10.473], [1.863, 9.152, 7.051], [10.144, 7.732, 7.832], [6.03, 9.548, 5.341], [9.42, 3.087, 6.091], [0.948, 4.583, 7.045], [9.185, 1.55, 6.65], [3.348, 5.159, 8.228], [5.736, 6.696, 10.342], [7.209, 9.273, 7.676], [2.166, 7.961, 5.937], [2.772, 6.961, 13.282], [10.468, 8.612, 9.177], [0.46, 3.226, 10.058], [1.078, 0.036, 7.412], [4.611, 9.432, 7.52], [5.838, 8.989, 8.474], [5.655, 7.423, 8.863], [4.59, 6.066, 18.464], [5.975, 4.29, 19.857], [1.603, 4.352, 23.708], [2.525, 10.211, 16.045], [5.737, 2.383, 17.922], [4.042, 0.843, 23.758], [1.439, 9.524, 19.557], [10.268, 2.428, 16.457], [1.638, 2.605, 21.752], [9.029, 8.518, 17.676], [1.602, 0.852, 23.705], [6.855, 7.846, 23.709], [0.533, 0.84, 20.124], [5.48, 4.346, 22.235], [0.232, 4.348, 22.233], [8.148, 6.095, 23.333], [6.57, 4.881, 17.001], [6.92, 2.357, 19.676], [10.271, 4.075, 14.571], [1.149, 4.185, 17.409], [7.839, 0.505, 17.038], [4.045, 4.345, 23.759], [5.48, 0.844, 22.236], [9.293, 0.848, 23.761], [5.666, 7.949, 20.139], [1.64, 9.596, 21.751], [7.297, 8.44, 15.41], [9.296, 4.347, 23.758], [0.66, 9.583, 12.348], [9.978, 5.233, 17.004], [9.611, 2.6, 21.943], [3.125, 8.451, 19.04], [5.099, 6.3, 14.562], [8.146, 9.594, 23.334], [9.616, 9.6, 21.945], [4.363, 2.594, 21.945], [9.997, 6.936, 18.424], [3.074, 0.391, 19.582], [6.89, 6.097, 21.75], [9.614, 6.097, 21.939], [5.586, 0.918, 20.16], [6.515, 6.275, 19.411], [8.382, 1.053, 19.811], [9.689, 1.501, 18.487], [8.145, 2.597, 23.336], [4.365, 9.594, 21.943], [6.891, 9.591, 21.752], [6.854, 4.349, 23.706], [1.604, 7.845, 23.702], [6.638, 6.572, 15.733], [1.641, 6.093, 21.746], [4.531, 4.11, 18.05], [10.426, 7.438, 14.658], [4.365, 6.094, 21.942], [0.229, 0.85, 22.235], [8.348, 3.094, 18.269], [3.341, 3.779, 19.55], [0.256, 7.984, 20.029], [4.817, 9.66, 19.448], [2.271, 2.189, 19.79], [9.296, 7.845, 23.755], [1.105, 8.094, 17.322], [0.232, 7.846, 22.23], [5.483, 7.844, 22.236], [2.896, 6.094, 23.331], [2.895, 2.596, 23.334], [4.045, 7.844, 23.759], [8.321, 4.021, 16.466], [2.896, 9.593, 23.333], [6.888, 2.595, 21.753], [6.852, 0.845, 23.706], [2.897, 6.879, 17.733], [4.436, 1.916, 13.316], [5.694, 9.831, 17.762], [9.827, 5.982, 13.92], [9.523, 1.754, 13.272], [8.194, 5.587, 14.924], [0.91, 9.578, 16.418], [4.874, 1.162, 15.733], [2.986, 4.854, 16.836], [6.984, 1.752, 12.574], [7.329, 2.588, 15.516], [2.993, 2.824, 13.356], [6.434, 1.48, 16.545], [2.204, 2.263, 14.866], [3.198, 1.291, 16.177], [1.346, 5.831, 18.559], [7.402, 9.066, 17.091], [0.066, 2.377, 14.633], [3.254, 7.521, 15.904], [0.715, 5.483, 12.773], [4.413, 8.724, 13.855], [8.461, 6.114, 19.253], [0.594, 3.049, 18.958], [8.466, 9.93, 13.039], [9.929, 8.991, 13.548]]}, "run_times": ["melt and quench of 2 cells with the learned potential PET-MAD, 64 runs (168 atoms): 2,103 to 5,665 s each on 4 vCPUs (AMD EPYC, Intel Xeon).", "r²SCAN relaxation, 126 runs (168 atoms): 106 to 608 s each on 16 vCPUs (AMD EPYC, Intel Xeon).", "HSE06 single point, 4 runs (168 atoms): 455 to 755 s each on 16 vCPUs (AMD EPYC)."]}